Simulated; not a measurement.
{"film": "amorphous In–Ga oxide (In:Ga = 1:5)", "defect": "one added H", "method": "Plane-wave PAW DFT in VASP 6.6.1, with the potentials In_d, Ga_d_GW, Zn, O and H, at 450 eV, in a periodic amorphous cell of about 72 metal atoms, made self-consistent at the one k-point (¼, ¼, ¼). Each run begins with a rough one in PBEsol, which in a charged cell gives a BRMIX warning, as it starts from neutral atoms. Every run is a single point at a structure that r²SCAN relaxed in our DFT code, in a cell that a learned potential had quenched. A defect's structure is a minimum from a search about one site. It needn't be the lowest there, nor its charge the stable one. The cell has one defect for about 100 O, and a uniform background cancels any charge. Its O are matched to the perfect film's by the least movement, which also names any vacant site, and a distance from the defect is from the nearest of that site and its H. r²SCAN and LAK are meta-GGAs, and HSE06 is a screened hybrid. A shift is a core electron's binding energy, as XPS sees it, less its element's mean in the perfect cell. An initial-state shift has no hole, and is that of the depth of r²SCAN's 1s level, for the metals too. A shift with the hole comes from the cost in total energy of taking an electron from one atom's O 1s, In 3d, Ga 2p or Zn 2p shell and out of the cell, while the valence electrons relax, without spin, and the atoms and the other core electrons are held. That cost less the 1s level's depth is set against its mean over eight O, or two atoms of that metal, drawn at random from the perfect cell, and the difference is added to the initial-state shift. A defect's cell is aligned with the perfect one on the levels of the half of the atoms that lie furthest from the defect. The atoms described are any hydroxyl's O, the nearest metal to any H on metal and, where electrons are trapped, the nearby metal or pair of metals whose spheres gain most s electrons in r²SCAN. Beside an H, those must also match the metals that hold the electrons in our DFT code. If that leaves no O or no metal, the most changed one is added, which is that within 4 Å whose 1s level the defect moves most, up or down. In, Ga and Zn count as bonded to O within 2.65, 2.35 and 2.5 Å, and to H within 2.45, 2.2 and 2.25, and H to O within 1.3.", "film's_making": "The film is modelled by 8 cubic, periodic and stoichiometric cells of 180 atoms, with no surface and no hydrogen of their own. A learned potential cooled each from a melt, at 10 K/ps from 1,900 to 700 K, at no pressure. r²SCAN relaxed the cells to zero pressure, though a cube keeps a shear stress of about 1 GPa, and aged them: it put a vacancy (neutral, and +2) or a proton at each O, or a hydride beside each metal atom, relaxed, undid that and relaxed again, and kept any form that was over 0.04 eV lower with no O–O or metal–metal bond. A wider search can still find lower ones. A sputtered or ALD film isn't made so, and its structure may differ.", "known_errors": "An initial-state shift can have the wrong sign beside a defect: in our first 450 or so defects, r²SCAN's hole added 0.4 to 1.0 eV at a hydroxyl, and took 0.3 to 1.0 eV from a metal with trapped electrons, 0.2 ± 0.1 from a hydride's metal and 0.1 ± 0.2 from an O beside a vacancy. Beside a charged defect that was alone, with no free carriers, the shifts would be roughly 0.2 eV higher for each positive charge and lower for each negative one, which can be 100% of them, and that isn't added. The few drawn atoms leave the zero of the shifts with a hole unsure by about 0.04 eV, or 8% of a shift of 0.5 eV. In five defects' cells, a cutoff of 600 eV or four k-points moved r²SCAN's shifts by at most 0.01 eV, or 2% of their mean size. Between gases, such shifts were within about 5% of those of PySCF with all electrons, though each metal had only two or three gases. No larger cell was tried, and no second code has repeated a film.", "lab_check": "Against hydroxyls' measured O 1s shifts in eight crystalline hydroxides and oxyhydroxides, r²SCAN's were 14% (0.16 eV) off on average, mostly too small, which passes our bar of 25%. LAK's and HSE06's were 12% off. In amorphous InGaZnO₄, ZnGa₂O₄ and ZnAl₂O₄, seven separations of O 1s from a metal's line, less the same in that metal's own oxide, were 92% (0.23 eV) off in r²SCAN, which misses that bar, though the sources themselves scatter by 0.1 to 0.3 eV. The shifts of metal–metal bonds in GaSe and InSe had the right sign and were 33% too small, but are too few for a test. No shift at a vacancy or a hydride was checked.", "series": "XPS shifts: added H atoms in amorphous In–Ga oxide (In:Ga = 1:5)", "cell": {"name": "cell 2, site 84", "atoms_with_no_defect": "In12 Ga60 O108", "side_Å": 12.98, "film's_density_g/cm³": 5.5}, "charge": "−1", "hydrogen_is": "H on metal", "atoms_within_4_Å_of_the_defect_or_described_below,_by_their_numbers_in_this_cell,_xyz_in_Å": "H 180: 0.00 0.00 0.00; Ga 22: -0.77 0.67 1.18; Ga 60: -0.57 -1.94 -0.04; O 158: -0.89 1.25 -1.74; Ga 58: 0.88 1.66 -1.46; O 178: 2.07 1.31 -0.03; O 143: 0.32 -1.67 -1.80; O 160: -1.47 -1.30 1.51; O 83: 0.51 0.29 2.57; O 93: 1.23 -2.19 0.91; O 137: -2.22 -1.41 -0.94; O 156: -2.43 1.39 1.19; O 84: 0.15 2.67 1.51; In 5: -1.44 -0.58 -2.72; Ga 44: 1.25 -1.38 2.57; Ga 24: 1.62 1.79 2.46; O 167: 1.76 0.87 -2.90; O 123: -0.72 -3.76 -0.60; In 8: 1.83 -1.25 -3.19; O 122: 0.87 3.55 -1.38; Ga 43: 3.81 0.86 0.30", "about_this_form": ["A wider search in r²SCAN has since found a lower form at this site and charge.", "This form came from a search for H on metal, which usually isn't the lowest at this charge: in r²SCAN a hydroxyl beside a metal–metal bond is often lower."], "atoms": [{"line": "O 1s of atom 158", "is": "the most changed O within 4 Å", "neighbours_(and_how_many_O_each_metal_has)": "Ga at 1.85 Å (4 O), Ga at 1.99 Å (5 O), In at 2.15 Å (6 O)", "from_the_defect_Å": 2.32, "in_the_perfect_film": "Ga at 1.84 Å (4 O), Ga at 1.87 Å (5 O), In at 2.39 Å (6 O)", "moved_from_there_Å": 1.1, "initial-state_shift_in_r²SCAN_eV": -1.07, "of_which_the_change_from_the_perfect_film_eV": -0.77, "shift_with_the_hole_eV": {"r²SCAN": -1.2, "LAK": -1.23, "HSE06": -1.23}}, {"line": "Ga 2p of atom 22", "is": "the nearest metal to an H on metal", "neighbours": "O at 1.80, 1.93, 2.11 and 2.23 Å; H at 1.56 Å; nearest metal Ga at 2.89 Å", "from_the_defect_Å": 1.56, "in_the_perfect_film": "O at 1.81, 1.87, 1.93, 2.10 and 2.22 Å; nearest metal Ga at 2.98 Å", "moved_from_there_Å": 0.24, "initial-state_shift_in_r²SCAN_eV": -0.06, "of_which_the_change_from_the_perfect_film_eV": -0.03, "shift_with_the_hole_eV": {"r²SCAN": -0.27, "LAK": -0.28, "HSE06": -0.3}}], "other_atoms_within_4_Å": {"columns": "the atom (and its neighbours), its distance from the defect in Å, its initial-state shift in r²SCAN, and the change in that from the perfect film, in eV", "rows": ["Ga 60 (5 O and 1 H, was 5 O) 2.03 -0.14 -0.10", "Ga 58 (4 O) 2.38 -0.32 0.08", "O 178 (Ga2, was Ga3) 2.45 -0.71 -0.21", "O 143 (In2Ga2) 2.47 -0.12 -0.10", "O 160 (Ga3) 2.48 -0.38 -0.27", "O 83 (Ga3) 2.64 0.01 -0.04", "O 93 (Ga3) 2.67 0.33 0.03", "O 137 (InGa2) 2.79 -0.93 -0.08", "O 156 (In2Ga) 3.04 -0.55 0.09", "O 84 (In2Ga2) 3.07 -0.08 0.08", "In 5 (6 O) 3.13 -0.75 -0.65", "Ga 44 (4 O) 3.18 -0.05 0.02", "Ga 24 (5 O, was 6 O) 3.44 -0.13 0.09", "O 167 (InGa2) 3.50 -0.13 -0.21", "O 123 (Ga3) 3.88 -0.11 -0.06", "In 8 (5 O) 3.88 -0.04 -0.05", "O 122 (In2Ga2) 3.91 0.03 0.00", "Ga 43 (5 O) 3.92 0.06 0.07"]}, "initial-state_shifts_in_r²SCAN_of_the_cell's_108_O": {"mean_change_from_the_perfect_film_of_the_12_within_4_Å_eV": -0.13, "greatest_eV": {"here": 1.15, "at_the_same_sites_in_the_perfect_film": 1.13}, "number_over_+0.8_eV": {"here": 2, "at_the_same_sites_in_the_perfect_film": 2}}, "rough_addition_to_the_shifts_beside_the_defect_if_it_were_alone,_with_no_background_or_free_carriers,_as_a_point_charge_in_the_film's_calculated_static_permittivity_eV": -0.22, "mean_seconds_for_one_hole_on_16_vCPUs,_with_the_last_two_starting_from_r²SCAN's_orbitals": {"the start in PBEsol": 280, "r²SCAN": 474, "LAK": 508, "HSE06": 3302}, "run_times": ["r²SCAN ground state, with core levels and field gradients, in VASP, 2 runs (180 to 181 atoms): 600 to 622 s each on 16 vCPUs (Intel Xeon).", "single points with a core hole in r²SCAN, then LAK, then HSE06, in VASP, 2 runs (181 atoms): 3,866 to 5,264 s each on 16 vCPUs (AMD EPYC, Intel Xeon).", "LAK ground state, with core levels and field gradients, in VASP (181 atoms): 882 s on 16 vCPUs (AMD EPYC).", "HSE06 ground state, with core levels and field gradients, in VASP (181 atoms): 3,668 s on 16 vCPUs (Intel Xeon)."]}